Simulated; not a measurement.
{"formula": "GeSi", "space_group": "F-43m", "property": "band gap's change with temperature", "method": {"name": "the non-adiabatic theory of Allen, Heine and Cardona, with r²SCAN's electrons and harmonic phonons from displaced atoms in a supercell, and a learned potential's thermal expansion", "program": "VASP 6.6.1, with our DFT code for the Born charges, the electronic permittivity and the expansion's effect on the gap; UPET 0.3.1 for the learned potentials; phonopy 4.13.0 to test the phonons; and our own scripts for the force constants, the longest polar waves, Fröhlich's estimate and the expansion", "known_error": "In our tests on tetrahedral group IV, III–V and II–VI semiconductors, 12 slopes near 300 K were typically 12% off measurement, mostly too gentle, and 15 zero-point shifts 40% off (most against the values in Miglio et al., arXiv:2011.12765), mostly too large in size, but other crystals may err far more: in LiH the method missed nearly all of the gap's measured fall from 0 to 300 K."}, "notes": ["Each shift, and each change of the cell, is from the static crystal, whose atoms are at rest. A band edge's shift is positive upward in energy. The edges' wave vectors are the ground state's, and a real or warm crystal may order its valleys otherwise. Excitons, spin–orbit coupling and the phonons' anharmonicity are left out.", "The thermal expansion is by the quasi-harmonic approximation to first order, in the learned potential PET-OMAD, on a structure that the potential relaxed and DFT didn't. Its strains are put on the cell that is given, and DFT gives their effect on the gap.", "Such potentials' expansions are typically 10 to 20% off measurement, and sometimes far more.", "The phonons were calculated in one supercell, of 54 atoms and with one wave vector for its electrons, and interpolated to a mesh of 32×32×32, with a correction for longer polar waves.", "Fröhlich's binding, αħω, is what the field of the polar phonons alone would give a carrier at its band edge, and is only for comparison. Its mass is the square of the mean of √m over directions and over the edge's bands, a polar phonon's energy from the edge.", "A band edge's k is in the reciprocal vectors of the cell that is given.", "The gap at 300 K is the ground state's gap plus the shift, so it has that gap's error."], "structure": {"cell": {"a": 5.545}, "sites": [["Ge", "4a", 0, 0, 0], ["Si", "4c", 0.25, 0.25, 0.25]], "relaxed_in": "r²SCAN", "starting_structure": "a calculated one from the Materials Project"}, "values": {"slope_at_300_K_meV_per_K": -0.25, "zero_point_shift_meV": -48, "shift_at_300_K_meV": -96, "change_from_0_to_300_K_meV": -48, "band_gap_at_300_K_in_r²SCAN_eV": 0.68, "by_vibrations_at_a_fixed_lattice": {"slope_at_300_K_meV_per_K": -0.27, "zero_point_shift_meV": -55, "shift_at_300_K_meV": -105}, "by_thermal_expansion": {"slope_at_300_K_meV_per_K": 0.02, "zero_point_shift_meV": 7, "shift_at_300_K_meV": 9}, "valence_edge_at_a_fixed_lattice": {"at": "Γ", "slope_at_300_K_meV_per_K": 0.12, "zero_point_shift_meV": 27, "shift_at_300_K_meV": 50}, "conduction_edge_at_a_fixed_lattice": {"at": "a point near k = (0.86, 0, 0)", "slope_at_300_K_meV_per_K": -0.14, "zero_point_shift_meV": -28, "shift_at_300_K_meV": -55}, "frohlich_coupling": {"hole": 0.00044, "electron": 0.00045}, "frohlich_binding_meV": {"hole": 0.0, "electron": 0.0}, "frohlich_mass_m_e": {"hole": 0.3, "electron": 0.32}, "mean_electronic_permittivity": 13.0, "mean_static_permittivity": 13.0, "mean_polar_phonon_meV": 51, "mean_phonon_meV": 33, "rms_displacement_along_one_axis_pm": {"Si": {"0 K": 4.8, "300 K": 8.0}, "Ge": {"0 K": 4.0, "300 K": 7.9}}, "volume_change_in_a_learned_potential_percent": {"0 K": 0.47, "300 K": 0.61}}, "measured": ["Measured on Si0.5Ge0.5 (alloy, amorphous): optical gap 1.45 eV (film, hydrogenated a-Si,Ge:H, about 50 at.% Ge, glow discharge, Tauc plot)."], "ground_state": {"method": "r²SCAN", "program": "our DFT code", "energy_above_hull_meV_per_atom": 13, "band_gap_eV": 0.78, "magnetic_order": "none"}, "notes_on_the_results": {"notes": ["A second learned potential, PET-MAD, gives its own expansion, likewise of a structure that it relaxed, which moves the gap by +7 meV at 0 K and +11 meV at 300 K, with a slope of +0.023 meV/K.", "Halving that mesh moves the shifts at 0 and 300 K by 1 and 0 meV, and the slope by 0.00 meV/K.", "In VASP's runs for the vibrations, the gap between the wave vectors of the ground state's edges is 0.78 eV before any shift.", "The remaining notes are on the crystal's structure and ground state.", "At its size, the gap in r²SCAN is typically 20 to 40% too narrow, by our tests, and can be under half the real one."]}, "run_times": {"this_property": ["Our DFT code, r²SCAN single point, 8 runs (2 atoms): from 3 s (7×7×7 k-mesh) to 6 s (1,024 k-points) on 4 vCPUs (AMD EPYC), summing to 33 s.", "Our DFT code, r²SCAN DFPT permittivity and Born charges with their ground state (2 atoms, 7×7×7 k-mesh, 10×10×10 k-mesh for the density and further k-points of its own for the field's response): 20 s on 4 vCPUs (Intel Xeon Platinum 8488C).", "The learned potential PET-OMAD, relaxation, and quasi-harmonic phonons in supercells (2-atom unit cell): 24 s on 4 vCPUs (AMD EPYC).", "Our DFT code, r²SCAN single point with band energies, 8 runs (2 atoms, 8×8×8 k-mesh): from 3 s (bands at 34 k-points) to 5 s (bands at 1 k-point) on 4 vCPUs (AMD EPYC), summing to 30 s.", "The learned potential PET-MAD, relaxation, and quasi-harmonic phonons in supercells (2-atom unit cell): 40 s on 4 vCPUs (AMD EPYC)."]}}